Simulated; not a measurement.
{"formula": "Na3Pb2US6", "space_group": "C2/m", "property": "band gap", "method": {"name": "HSE06, without phonons or spin–orbit coupling", "program": "dft", "known_error": "We have no test on such magnets, and in our tests on four magnetic dioxides of actinides HSE06 missed the measured gap by 0.3 eV on average."}, "notes": ["Whether the gap is direct is judged in the zone of the magnetic cell, which is twice as large as the crystal's primitive cell and folds its bands.", "Spin–orbit coupling, which is left out, splits a partly filled f shell, and may change this gap markedly.", "The remaining notes are on the crystal's structure and ground state.", "A partly filled 5f shell has several states in r²SCAN, and a calculation can end in one that is up to 0.1 eV per atom above the lowest, with another gap and another ranking of the magnetic orders.", "The ground state's moments on uranium are the spins alone, without the orbital moments that spin–orbit coupling brings. The real moments on uranium, and their order, may be quite different, or they may vanish.", "r²SCAN puts the filled 5f levels of uranium too high and the empty ones too low, so the real gap may be much wider than r²SCAN's.", "r²SCAN can choose the wrong magnetic order, or give one to a crystal that really has none."], "values": {"band_gap_eV": 2.24, "gap_type": "direct", "least_direct_gap_eV": 2.24, "band_gap_with_spin_orbit_eV": null}, "structure": {"cell": {"a": 7.187, "b": 12.453, "c": 6.976, "beta": 110.39}, "sites": [["Na", "2a", 0, 0, 0], ["Na", "4g", 0, 0.3295, 0], ["Pb", "4h", 0, 0.1661, 0.5], ["U", "2d", 0, 0.5, 0.5], ["S", "4i", 0.2771, 0, 0.7298], ["S", "8j", 0.2298, 0.3491, 0.7359]], "relaxed_in": "r²SCAN", "starting_structure": "a calculated one from the Alexandria database"}, "ground_state": {"method": "r²SCAN", "program": "dft", "energy_above_hull_meV_per_atom": 0, "band_gap_eV": 1.58, "band_gap_with_spin_orbit_eV": 1.25, "magnetic_order": "antiferromagnetic"}, "notes_on_the_results": {"notes": ["HSE06 with spin–orbit coupling isn't set up here for magnets. The change that the coupling makes in r²SCAN would leave a gap of 1.91 eV, but what it does to this partly filled shell there needn't hold in HSE06."]}, "run_times": {"this_property": ["HSE06 single point with band energies, 2 runs (24 atoms, 12 k-points, bands at 7 k-points, spin-polarised): 13 to 14 min each on 16 vCPUs (Intel Xeon).", "PBEsol+U single point, 2 runs (24 atoms, 9 k-points, spin-polarised): 17 to 34 s each on 4 vCPUs (Intel Xeon).", "PBEsol+U search for the lowest filling of the orbitals (24 atoms, 9 k-points, spin-polarised, light settings): 26 s on 4 vCPUs (Intel Xeon).", "Together these used 7.3 vCPU-hours."]}}